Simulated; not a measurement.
{"formula": "K2UNp2S6", "space_group": "C2/m", "property": "band gap", "method": {"name": "HSE06, without phonons or spin–orbit coupling", "program": "dft", "known_error": "We have no test on such magnets, and in our tests on four magnetic dioxides of actinides HSE06 missed the measured gap by 0.3 eV on average."}, "notes": ["The least direct gap is taken within one spin.", "HSE06 with spin–orbit coupling isn't set up here for magnets.", "Spin–orbit coupling, which is left out, splits a partly filled f shell, and may change this gap markedly.", "Coordinates of k are in the reciprocal axes of the conventional cell.", "The remaining notes are on the crystal's structure and ground state.", "A partly filled 5f shell has several states in r²SCAN, and a calculation can end in one that is up to 0.1 eV per atom above the lowest, with another gap and another ranking of the magnetic orders.", "The ground state's moments on uranium and neptunium are the spins alone, without the orbital moments that spin–orbit coupling brings. The real moments on uranium and neptunium, and their order, may be quite different, or they may vanish.", "r²SCAN puts the filled 5f levels of uranium and neptunium too high and the empty ones too low, so the real gap may be much wider than r²SCAN's.", "r²SCAN+rVV10 can choose the wrong magnetic order, or give one to a crystal that really has none."], "caution": "The crystal's structure or ground state is in some doubt; see the notes after the results.", "values": {"band_gap_eV": 2.0, "gap_type": "indirect", "valence_top_at": "Γ", "conduction_bottom_at": "zone-boundary point k = (0.5, 0.5, −0.5)", "least_direct_gap_eV": 2.13, "least_direct_gap_at": "zone-boundary point k = (0.5, 0.5, −0.5)", "band_gap_with_spin_orbit_eV": null}, "structure": {"cell": {"a": 7.103, "b": 12.311, "c": 7.703, "beta": 107.95}, "sites": [["K", "4g", 0, 0.1687, 0], ["U", "2c", 0, 0, 0.5], ["Np", "4h", 0, 0.3337, 0.5], ["S", "4i", 0.2527, 0, 0.3004], ["S", "8j", 0.2287, 0.1647, 0.7004]], "relaxed_in": "r²SCAN+rVV10", "starting_structure": "a calculated one from the Alexandria database"}, "ground_state": {"method": "r²SCAN+rVV10", "program": "dft", "energy_above_hull_meV_per_atom": 41, "band_gap_eV": 0.52, "magnetic_order": "ferrimagnetic", "kind_of_order_is_decided_in_this_method": false}, "notes_on_the_results": {"notes": ["Both edges belong to the majority spin.", "HSE06 was started in more than one way, since it can stay in whichever state of an open shell it begins with.", "The run that is given began from a filling of the orbitals that a search in PBEsol+U had found, with a U on the d or f orbitals in its semilocal first stage alone.", "It ends 1.7 meV per atom below the state that HSE06 reaches from r²SCAN+rVV10's moments alone, on the same structure.", "Its orbitals have less symmetry than the structure, which wasn't relaxed in that state.", "A distortion would probably widen the gap, and an edge may lie at only some of the k-points that the structure makes equivalent.", "The remaining notes are on the crystal's structure and ground state.", "The magnetic order is undecided, since most of the net moment is that of U spins, alone or in chains or layers, on which the other spins' couplings largely cancel, and no order was obtained that differs only in that these alternate."]}, "run_times": {"this_property": ["HSE06 single point with band energies, 3 runs (11 atoms, 3×3×3 k-mesh, spin-polarised): from 18 min (bands at 8 k-points) to 42 min (bands at 2 k-points) on 16 vCPUs, summing to 80 min.", "PBEsol+U single point, 2 runs (11 atoms, 8 k-points, spin-polarised): 31 s to 1.9 min each on 4 vCPUs (Intel Xeon).", "PBEsol+U search for the lowest filling of the orbitals (11 atoms, 8 k-points, spin-polarised, light settings): 2.8 min on 4 vCPUs (Intel Xeon).", "Together these used 22 vCPU-hours."]}}